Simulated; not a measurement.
{"formula": "Ti10Si7", "space_group": "P-31m", "property": "electric field gradients and quadrupole couplings", "method": {"name": "r²SCAN", "program": "dft", "known_error": "In our tests on 74 crystals, none a known magnet or with a U, 83 quadrupole couplings lay typically 10% from the measured ones, but small ones can be far off, and in four salts with nearly degenerate d orbitals Fe's Mössbauer splittings were mostly 1.6 to 3 times too large."}, "notes": ["The gradients are for atoms at rest. Vzz is the tensor's principal value of largest size. A coupling is the size of eQVzz/h, for the isotope's tabulated quadrupole moment Q (Stone, IAEA, INDC(NDS)-0833, 2021). A site's number counts its element's sites in the structure's order.", "The gradients are those of the magnetic state, whose order, uneven filling of the orbitals or slight distortion can give a site a gradient or an asymmetry that the structure's symmetry forbids. Where it makes a site's atoms differ, the largest is given. An NQR line leaves out the hyperfine field of that order, which would split it."], "caution": "Some of these results are doubtful; see the notes after them.", "values": {"sites": {"Ti1": {"Vzz_1e21_V_per_m2": -0.33, "asymmetry": 0.0, "Vzz_axis": "along c (towards a neighbouring Ti)", "isotope": "49Ti", "quadrupole_coupling_size_MHz": 1.97, "highest_NQR_line_MHz": 0.422}, "Ti2": {"Vzz_1e21_V_per_m2": -1.29, "asymmetry": 0.0, "Vzz_axis": "along c (towards a neighbouring Ti)", "isotope": "49Ti", "quadrupole_coupling_size_MHz": 7.71, "highest_NQR_line_MHz": 1.65}, "Ti3": {"Vzz_1e21_V_per_m2": 2.3, "asymmetry": 0.17, "Vzz_axis": "at 87° to its shortest bond (to Si)", "isotope": "49Ti", "quadrupole_coupling_size_MHz": 13.7, "highest_NQR_line_MHz": 2.93}, "Si1": {"Vzz_1e21_V_per_m2": -1.29, "asymmetry": 0.0}, "Si2": {"Vzz_1e21_V_per_m2": 3.01, "asymmetry": 0.72}}}, "structure": {"cell": {"a": 7.553, "c": 5.218}, "sites": [["Ti", "2c", "1/3", "2/3", 0], ["Ti", "2d", "1/3", "2/3", 0.5], ["Ti", "6k", 0.2656, 0, 0.2624], ["Si", "1a", 0, 0, 0], ["Si", "6k", 0.3902, 0, 0.7559]], "relaxed_in": "r²SCAN", "starting_structure": "a guess, made by putting other elements into a known structure and scaling its cell"}, "ground_state": {"method": "r²SCAN", "program": "dft", "energy_above_hull_meV_per_atom": 34, "magnetic_order": "antiferromagnetic"}, "notes_on_the_results": {"notes": ["At Si1 and Si2, a coarser mesh of k-points may change the gradient by up to a quarter, or by 0.04 × 10²¹ V/m² where it is small.", "The remaining notes are on the crystal's structure and ground state.", "Only some starts reach its moments, and DFT often gives such a metal moments that the real one lacks, so this one's may not be real."]}, "run_times": {"this_property": ["r²SCAN single point with electric field gradients, 2 runs (34 atoms, spin-polarised): 39 s (144 k-points) and 57 s (245 k-points) on 16 vCPUs (AMD EPYC)."]}}